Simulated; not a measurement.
{"property": "migration barrier, by several methods", "host": "TiO2", "host_structure": "anatase", "defect": "interstitial B", "charge": 3, "unpaired_electrons": 0, "definition": "The highest point of the lowest path that was found on which the guest can travel without end in at least one direction, counted from the defect's lowest form (a form is a relaxed local minimum), at a fixed charge and spin. As for diffusion in equilibrium, the path needn't pass through that form, though a guest that starts there has to get out of it first. The guest may take a host atom's site while that atom stays beside it (within 3.3 Å for the lowest form, unless the path has a lower one, and about 4.7 Å on the way, or 0.3 Å more in the larger cell). It leaves out the energy to form the defect, and any trapping at others. That path is r²SCAN's, for travel in all three dimensions. A rough first look in r²SCAN tried the charges +3, +1 and −1, and set aside +1 and −1, for which it had no lowest form that held its carriers. This one was taken as the only one left. It needn't be the stable one at a given Fermi level.", "in_every_method": "The structures are r²SCAN's, in fixed supercells on the host's r²SCAN lattice, and the other methods' values are at those. A method shares the doubts of those that it builds on. There is no zero-point, thermal or spin–orbit term, and the two functionals have no added dispersion term. The values are for supercells with no spin polarisation, and a state with opposite moments on two parts of the defect can be lower. A charged cell has a uniform background, and no correction, which would nearly cancel in a barrier.", "check_against_measurements": "The only measured barriers of interstitials in oxides were of H, Li and He in TiO₂, SnO₂ and In₂O₃. The methods agreed far better with each other than with those. The search can miss a lower form or path, which no later method would mend, and a measured barrier can include trapping or be along a harder direction.", "methods": [{"method": "r²SCAN", "program": "dft", "how": "Plane-wave PAW DFT, on the host's r²SCAN lattice, with the supercell fixed and all atoms free. Forms were relaxed from many starts and joined by climbing-image elastic bands, in r²SCAN at 420 eV, in 96 sites with one mean-value k-point. The search then went on from its low forms and hops in 216 sites with one mean-value k-point. In all it took 95 relaxations and 80 bands in r²SCAN. r²SCAN's barrier is from single points on the deciding structures, at 520 eV with 2×2×2 k-points. Those runs were made earlier, and aren't among the times below.", "known_error": "It missed 5 measured barriers in oxides by 0.42 eV on average (at worst 1.16 too low).", "barrier_eV": 1.16}, {"method": "HSE06", "program": "dft", "how": "r²SCAN's value, plus the change from r²SCAN to HSE06 in self-consistent single points, in 96 sites at 520 eV with one mean-value k-point.", "known_error": "It missed 5 measured barriers in oxides by 0.44 eV on average (at worst 1.17 too low).", "barrier_eV": 1.02}, {"method": "RPA+ on r²SCAN's orbitals", "program": "dft", "how": "r²SCAN's value, plus the change from r²SCAN to exact exchange with random-phase correlation and a local short-range correction, evaluated once on r²SCAN's orbitals. That is for the whole cell of 96 sites at 500 eV, without the cores' correlation, at the one k-point (½, ½, 0).", "known_error": "It missed 5 measured barriers in oxides by 0.47 eV on average (at worst 1.16 too low). Another k-point moved its change by up to 0.24 eV in a test with a small gap, and by 0.03 or less in four others.", "barrier_eV": 1.21, "each_run_with_its_scf": ["22.9 minutes on 32 vCPUs, with 24 GiB", "23.2 minutes on 32 vCPUs, with 24 GiB"]}, {"method": "RPA+ on HSE06's orbitals", "program": "dft", "how": "HSE06's value, plus the change from HSE06 to exact exchange with random-phase correlation and a local short-range correction, evaluated once on HSE06's orbitals. That is for the whole cell of 96 sites at 500 eV, without the cores' correlation, at the one k-point (½, ½, 0).", "known_error": "It missed 5 measured barriers in oxides by 0.47 eV on average (at worst 1.16 too low). Other k-points moved its change by up to 0.05 eV in five hops in Si and Ge.", "barrier_eV": 1.19, "each_run_with_its_scf": ["30.5 minutes on 32 vCPUs, with 33 GiB", "33.9 minutes on 32 vCPUs, with 33 GiB"]}, {"method": "CCSD(T) embedded in RPA+", "program": "dft", "how": "The value in RPA+ on HSE06's orbitals, plus the change when coupled cluster with singles, doubles and perturbative triples replaces it for 64 electrons on and around 1 B, 5 O and 3 Ti, in the same cell and at the same k-point. It keeps about 8 to 11 virtual natural orbitals for each occupied one, with an MP2 correction for more. The rest of the crystal stays in RPA+.", "known_error": "It missed 5 measured barriers in oxides by 0.46 eV on average (at worst 1.13 too low). A larger region or more virtual orbitals moved it by up to 0.03 eV in five simple closed-shell hops.", "barrier_eV": 1.35, "each_run_with_its_scf_and_rpa": ["66.6 minutes on 32 vCPUs, with 42 GiB", "68.3 minutes on 32 vCPUs, with 43 GiB"]}], "warnings_in_those_runs": {"correlation_precision": "With these settings, the correlated method runs partly below double precision."}, "structures": {"about": "r²SCAN's places in the smaller cell, in Å, of the atoms near the change, at the minimum and then at the saddle, where like atoms are paired by nearness. The saddle needn't lie beside the minimum, so the arrows needn't show a single hop, and an atom's periodic image may be nearer to the guest than the place that is shown. A star marks CCSD(T)'s region.", "unit_cell_ang": [[3.778, 0.0, 0.0], [0.0, 3.778, 0.0], [0.0, 0.0, 9.583]], "supercell_ang": [[-7.556, -7.556, 0.0], [7.556, -7.556, 0.0], [0.0, 7.556, 9.583]], "atoms": ["B* 0.00 0.00 0.00 → 0.57 -0.41 -1.03", "O* -1.27 0.50 -0.18 → -2.06 0.50 -0.28", "O* 1.27 0.50 -0.18 → 1.68 0.42 -0.37", "O* 0.00 -1.33 0.39 → 0.00 -1.19 0.00", "O* 0.00 0.45 -2.73 → 0.00 0.28 -2.11", "O* 1.97 -1.36 -1.80 → 1.72 -1.34 -1.78", "Ti* -1.87 2.50 0.14 → -1.92 2.38 0.12", "Ti* -1.90 0.49 -2.39 → -1.96 0.51 -2.21", "Ti* -2.05 -1.57 0.12 → -1.97 -1.44 0.04", "Ti 2.05 -1.57 0.12 → 2.13 -1.57 0.23", "Ti 1.90 0.49 -2.39 → 2.12 0.61 -2.41", "O -1.94 2.32 -1.81 → -1.89 2.39 -1.87", "O -1.97 -1.36 -1.80 → -2.05 -1.43 -1.90", "O 0.00 2.66 0.58 → -0.02 2.34 0.50", "O -3.74 2.22 0.51 → -3.79 2.40 0.54", "O -3.80 -1.25 0.51 → -3.80 -1.47 0.53", "O 0.00 0.49 2.89 → 0.03 0.50 2.90", "O -3.80 0.48 -2.69 → -3.79 0.53 -2.71", "O -1.87 -1.46 2.07 → -1.79 -1.44 1.99", "Ti 0.00 -1.44 2.63 → -0.01 -1.39 2.62", "O -1.89 2.37 2.12 → -1.89 2.41 2.11", "Ti 1.87 2.50 0.14 → 1.87 2.40 0.12", "O 1.87 -1.46 2.07 → 1.84 -1.45 2.05", "O 1.94 2.32 -1.81 → 1.97 2.37 -1.90"]}, "run_times": ["r²SCAN single point, in the DFT code, 2 runs (97 atoms): 8 to 11 s each on 16 vCPUs (AMD EPYC).", "HSE06 single point, in the DFT code, 2 runs (97 atoms): 48 to 61 s each on 16 vCPUs (AMD EPYC).", "RPA+ single point on r²SCAN's orbitals, in the DFT code, 2 runs (97 atoms): 1,373 to 1,394 s each on 32 vCPUs (AMD EPYC).", "RPA+ single point on HSE06's orbitals, in the DFT code, 2 runs (97 atoms): 1,832 to 2,033 s each on 32 vCPUs (AMD EPYC).", "CCSD(T) within RPA+ single point on HSE06's orbitals, in the DFT code, 2 runs (97 atoms): 3,996 to 4,103 s each on 32 vCPUs (AMD EPYC)."]}